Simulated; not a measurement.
{"formula": "RbTlAgCl3", "space_group": "P2_1/m", "property": "Bader charges", "method": {"name": "r²SCAN+rVV10, with Bader's analysis of the density", "program": "our DFT code", "known_error": "In our tests on over 100 crystals, our DFT code's and VASP's mean charges of an element differed by 0.01 e in the median, and by about 0.3 e at most, in perchlorates, where our DFT code's match a calculation with all the electrons."}, "notes": ["Sites are numbered by element in the order of the structure's list, and are given only where an element's atoms differ by 0.05 e or more.", "A Bader charge is not an oxidation state: in a salt it's usually smaller, and in an alloy it also counts how the atoms share the space.", "Our own script averages the atoms' charges, and gives any maximum of the density on a bond between two like atoms of a non-metal or metalloid to those atoms.", "The values leave out spin–orbit coupling.", "The remaining notes are on the crystal's structure and ground state.", "r²SCAN+rVV10 puts Cu's and Ag's filled d levels too high, so such a compound's gap is typically 1 to 2 eV too narrow, and can close."], "structure": {"cell": {"a": 9.282, "b": 4.316, "c": 9.402, "beta": 92.16}, "sites": [["Rb", "2e", 0.124, 0.25, 0.191], ["Tl", "2e", 0.6464, 0.25, 0.1964], ["Ag", "2e", 0.5694, 0.25, 0.5994], ["Cl", "2e", 0.1296, 0.25, 0.8521], ["Cl", "2e", 0.3021, 0.25, 0.499], ["Cl", "2e", 0.6211, 0.25, 0.8663]], "relaxed_in": "r²SCAN+rVV10", "starting_structure": "a calculated one from the Alexandria database"}, "values": {"mean_charges_e": {"Rb": 0.86, "Tl": 0.73, "Ag": 0.52, "Cl": -0.7}, "charges_of_unlike_sites_e": {"Cl1": -0.77, "Cl2": -0.63, "Cl3": -0.71}, "mean_basin_volumes_Å3": {"Rb": 27.4, "Tl": 30.1, "Ag": 20.5, "Cl": 32.0}}, "ground_state": {"method": "r²SCAN+rVV10", "program": "our DFT code", "energy_above_hull_meV_per_atom": 56, "magnetic_order": "none"}, "notes_on_the_results": {"notes": ["The basins leave out 8% of the cell, where the density is under 0.001 electrons per bohr³."]}, "run_times": {"this_property": ["Our DFT code, r²SCAN+rVV10 single point with Bader charges (12 atoms, 108 k-points): 10 s on 16 vCPUs (Intel Xeon)."]}}